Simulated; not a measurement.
{"material": "amorphous Si₇₅H₁₆B₉ at 2.284 g/cm³", "family": "covalent amorphous films", "design": {"base": "Si", "second": "H", "second_percent": 16, "third": "B", "third_percent": 9, "fourth": null, "fourth_percent": 0, "packing": 101}, "nominal_atomic_percent": {"B": 9.0, "H": 16.0, "Si": 75.0}, "method": "One cell of this glass, which learned potentials quenched from the melt and DFT then relaxed. One cell's values scatter about the glass's. Springs hindered gas molecules from forming while it was hot, and where there is Si they also hinder any O from bonding to C or H. The density is an input. So fast a quench leaves far more dangling bonds than a real film has, and the composition may really crystallise or unmix. VASP then calculated the cells in r²SCAN+rVV10 at one k-point, without spin. A cell counts as relaxed if no force is over 0.15 eV/Å. A learned potential proposes how the ions follow a strain or a field, and directions in which it slides are pinned. That can leave one cell's modulus a fifth too high. The moduli are Voigt's averages, an upper bound. Neighbours are counted within 0.4 Å of the sum of their covalent radii but not across four-membered rings, and their means are over the atoms other than hydrogen. The mean bond length averages each kind of bond's median, and leaves out bonds to hydrogen. The formation energy is from the elements' crystals and molecules, whose runs had their own cutoff and k-meshes, with no correction. The electrons' responses are plain r²SCAN's. The spectrum is of independent electrons on a finer mesh, with the empty bands raised by HSE06's shift. The index is at 633 nm, from ε∞ in a finite field, with that spectrum's dispersion. A defect's absorption can pull a cell's index below √ε∞.", "check_against_measurements": {"summary": "Against measurements on deposited films, at their measured densities, this method's mean error, and its root-mean-square error in a change, were: Young's modulus 15% high and 31% (9 cases, and 4 with no value); index 31% high and 76% (10 cases, and 7 with no value); dielectric constant κ 4% low and 23% (13 cases, and 1 with no value). Over amorphous materials of all sorts, they were 1% high and 2% for 50 bond lengths, and 1% high and 13% for 53 coordination numbers. The index did no better than predicting no change. No formation energy or thermal conductivity was compared.", "properties": {"Young's modulus": {"bar": "missed, with an error in a change of 31%, against a bar of 22% and 143% for predicting no change", "least_change_taken_as_resolved": "37%"}, "dielectric constant κ": {"bar": "missed, with an error in a change of 23%, against a bar of 15% and 40% for predicting no change", "least_change_taken_as_resolved": "27%"}, "mean bond length": {"bar": "missed, with an error in a change of 2.7% among films, against a bar of 2% and 22% for predicting no change", "least_change_taken_as_resolved": "4%"}, "mean coordination number": {"bar": "missed, with an error in a change of 13% (15% among films), against a bar of 10% and 69% for predicting no change", "least_change_taken_as_resolved": "17%"}}, "failed": {"refractive index": "an error in a change of 76%, against a bar of 3.5% and 18% for predicting no change"}}, "atoms_in_the_cell": {"B": 10, "H": 18, "Si": 84}, "density_g_per_cm3": 2.284, "youngs_modulus_gpa": 106.995, "mean_coordination": 4.074, "mean_bond_length_angstrom": 2.279, "formation_energy_ev_per_atom": 0.247, "pressure_gpa": 1.698, "bulk_modulus_gpa": 79.709, "shear_modulus_gpa": 41.917, "failures": [], "structure_from_the_learned_potential": {"cubic_cell_side_angstrom": 12.18, "positions_angstrom": {"B": [[8.834, 8.181, 6.301], [5.845, 0.918, 5.259], [3.403, 10.375, 10.929], [6.75, 1.935, 6.271], [9.681, 9.588, 5.327], [10.484, 8.596, 6.434], [3.456, 10.403, 9.211], [7.298, 0.188, 6.101], [1.65, 0.586, 0.336], [9.363, 5.157, 9.58]], "H": [[2.134, 0.565, 11.427], [11.362, 7.836, 6.157], [3.382, 9.337, 8.657], [3.417, 0.298, 6.994], [1.88, 0.955, 3.122], [1.31, 2.993, 5.981], [3.26, 11.351, 11.566], [4.902, 10.781, 6.057], [4.176, 10.698, 2.761], [1.767, 11.731, 0.936], [8.632, 4.978, 8.639], [11.827, 9.276, 9.125], [1.241, 8.796, 7.202], [3.372, 8.641, 6.566], [4.431, 9.757, 11.685], [1.954, 7.288, 5.323], [11.582, 6.931, 10.277], [2.656, 5.83, 0.829]], "Si": [[9.974, 11.773, 8.483], [6.451, 2.978, 9.61], [6.815, 2.752, 4.48], [5.597, 8.409, 4.357], [3.675, 9.6, 3.659], [5.966, 3.415, 7.435], [3.358, 3.377, 11.628], [8.66, 2.768, 0.847], [6.756, 9.818, 10.276], [5.431, 4.333, 11.213], [8.369, 1.924, 2.993], [6.936, 8.773, 6.351], [6.629, 7.5, 10.057], [5.951, 7.231, 7.826], [5.021, 7.11, 1.317], [0.112, 5.288, 7.672], [2.053, 5.244, 11.753], [0.042, 9.973, 2.562], [9.695, 7.484, 0.22], [3.766, 1.061, 5.598], [8.636, 11.27, 4.84], [5.777, 0.581, 12.11], [10.455, 2.501, 6.72], [10.066, 9.606, 11.548], [1.18, 8.469, 1.09], [6.219, 0.578, 3.291], [1.959, 9.03, 11.162], [8.384, 5.971, 3.42], [7.324, 4.618, 0.323], [0.216, 4.646, 0.775], [6.582, 5.438, 6.501], [8.644, 6.242, 5.76], [11.723, 2.921, 3.242], [2.658, 2.017, 1.219], [10.132, 0.59, 3.782], [4.801, 6.621, 11.144], [8.7, 7.977, 2.245], [4.874, 1.707, 1.789], [3.644, 3.846, 7.974], [8.099, 0.84, 11.806], [9.638, 8.265, 8.201], [11.915, 3.049, 8.448], [11.901, 0.956, 0.098], [10.868, 3.037, 0.09], [3.12, 2.253, 9.645], [2.32, 11.584, 8.027], [10.803, 6.427, 9.101], [3.823, 7.262, 6.879], [10.496, 4.78, 6.077], [10.45, 4.808, 3.755], [1.17, 1.248, 8.929], [5.304, 11.104, 8.994], [2.424, 5.908, 8.125], [2.996, 7.782, 2.381], [1.562, 10.319, 4.368], [10.954, 10.483, 6.786], [10.245, 3.429, 10.052], [8.481, 1.916, 9.728], [2.801, 3.171, 5.95], [8.571, 1.228, 7.431], [4.866, 6.233, 5.038], [2.599, 6.916, 10.274], [5.819, 10.383, 0.162], [11.73, 0.032, 10.086], [1.06, 10.155, 6.63], [9.077, 11.229, 0.813], [1.553, 3.651, 2.464], [6.407, 5.448, 2.256], [10.449, 8.829, 3.613], [6.479, 8.875, 2.119], [12.135, 9.94, 10.429], [11.648, 6.766, 3.473], [8.377, 6.124, 11.016], [8.934, 9.995, 9.579], [7.58, 10.939, 2.715], [11.719, 6.808, 1.156], [6.164, 10.914, 6.851], [11.83, 1.515, 5.077], [5.117, 1.069, 9.911], [3.168, 4.613, 4.121], [5.166, 3.7, 3.073], [1.792, 6.582, 4.015], [1.75, 0.416, 4.507], [11.04, 11.87, 1.845]]}}, "structure_relaxed_by_dft": {"cubic_cell_side_angstrom": 12.18, "positions_angstrom": {"B": [[8.8, 8.137, 6.269], [5.848, 0.964, 5.18], [3.161, 10.517, 10.609], [6.745, 1.923, 6.283], [9.622, 9.528, 5.264], [10.437, 8.526, 6.352], [3.341, 10.517, 8.96], [7.229, 0.126, 6.001], [1.73, 0.404, 0.209], [9.364, 5.226, 9.537]], "H": [[2.229, 0.303, 11.288], [11.344, 7.778, 6.142], [3.189, 9.429, 8.452], [3.44, 0.359, 6.935], [1.779, 0.892, 3.078], [1.288, 2.883, 6.083], [3.749, 11.163, 11.413], [4.844, 10.738, 6.143], [4.24, 10.799, 2.988], [1.768, 11.567, 0.867], [8.63, 5.026, 8.591], [11.798, 9.279, 9.064], [1.179, 8.801, 7.22], [3.321, 8.567, 6.529], [4.654, 9.997, 0.751], [1.996, 7.209, 5.318], [11.6, 6.958, 10.268], [2.728, 5.805, 0.877]], "Si": [[9.855, 11.791, 8.489], [6.438, 2.998, 9.611], [6.821, 2.832, 4.539], [5.621, 8.394, 4.475], [3.716, 9.615, 3.751], [5.933, 3.405, 7.44], [3.347, 3.366, 11.602], [8.735, 2.803, 0.853], [6.623, 9.841, 10.449], [5.427, 4.317, 11.236], [8.364, 2.021, 3.007], [6.931, 8.749, 6.47], [6.606, 7.529, 10.147], [5.913, 7.242, 7.922], [5.075, 7.19, 1.308], [0.093, 5.311, 7.64], [2.091, 5.259, 11.79], [0.058, 9.99, 2.534], [9.693, 7.479, 0.199], [3.764, 1.068, 5.537], [8.61, 11.23, 4.787], [5.846, 0.75, 12.112], [10.441, 2.487, 6.73], [10.022, 9.595, 11.493], [1.229, 8.512, 1.06], [6.296, 0.638, 3.236], [1.919, 9.051, 11.119], [8.372, 5.923, 3.441], [7.339, 4.604, 0.323], [0.221, 4.671, 0.746], [6.638, 5.442, 6.657], [8.646, 6.184, 5.759], [11.794, 2.949, 3.496], [2.672, 1.903, 1.114], [10.082, 0.559, 3.722], [4.789, 6.61, 11.173], [8.823, 7.899, 2.284], [4.882, 1.784, 1.811], [3.62, 3.847, 7.96], [8.158, 0.914, 11.766], [9.666, 8.359, 8.202], [11.897, 3.084, 8.43], [11.973, 0.956, 0.03], [10.924, 3.055, 0.022], [3.108, 2.243, 9.622], [2.213, 11.681, 7.857], [10.814, 6.499, 9.072], [3.8, 7.212, 6.897], [10.525, 4.753, 6.038], [10.455, 4.81, 3.701], [1.132, 1.294, 8.909], [5.243, 11.107, 9.017], [2.403, 5.889, 8.143], [3.056, 7.866, 2.364], [1.551, 10.282, 4.368], [10.84, 10.406, 6.862], [10.232, 3.49, 10.015], [8.491, 1.985, 9.694], [2.755, 3.148, 5.956], [8.528, 1.266, 7.398], [5.006, 6.222, 5.121], [2.591, 6.923, 10.288], [5.969, 10.618, 0.43], [11.694, 0.035, 10.04], [0.956, 10.139, 6.597], [9.139, 11.269, 0.729], [1.492, 3.503, 2.347], [6.404, 5.466, 2.242], [10.534, 8.782, 3.604], [6.636, 8.671, 2.36], [12.077, 9.934, 10.383], [11.733, 6.732, 3.428], [8.37, 6.126, 11.006], [8.77, 10.027, 9.592], [7.523, 10.919, 2.49], [11.767, 6.842, 1.112], [6.14, 10.89, 6.895], [11.765, 1.342, 5.137], [5.109, 1.089, 9.921], [2.974, 4.467, 4.032], [5.131, 3.817, 3.185], [1.882, 6.584, 3.967], [1.745, 0.38, 4.478], [11.088, 11.908, 1.801]]}}, "run_times": ["melt and quenches on learned NEPs in LAMMPS, and an anneal on PET-MAD-S 1.6, 6 runs (112 atoms): 2,799 to 5,933 s each on 4 vCPUs (AMD EPYC, Intel Xeon).", "r²SCAN+rVV10 relaxation in VASP, 6 runs (112 atoms): 277 to 946 s each on 16 vCPUs (AMD EPYC, Intel Xeon).", "r²SCAN response to a field in VASP, with no result, 3 runs: 72 to 3,354 s each on 16 vCPUs (AMD EPYC, Intel Xeon).", "r²SCAN+rVV10 elastic constants in VASP, 6 runs (112 atoms): 661 to 1,033 s each on 16 vCPUs (AMD EPYC, Intel Xeon).", "HSE06 levels in VASP, 4 runs (112 atoms): 66 to 121 s each on 16 vCPUs (AMD EPYC).", "r²SCAN optical spectrum in VASP, 4 runs (112 atoms): 276 to 544 s each on 16 vCPUs (AMD EPYC, Intel Xeon).", "r²SCAN response to a field in VASP (112 atoms): 1,642 s on 16 vCPUs (AMD EPYC).", "r²SCAN+rVV10 force constants in VASP (112 atoms): 434 s on 16 vCPUs (AMD EPYC)."]}